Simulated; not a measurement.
{"formula": "TiO", "space_group": "P-62m", "property": "core-level shift in X-ray photoemission", "of": {"line": "O 1s", "reference": "IrO₂, in space group 136"}, "method": {"name": "r²SCAN without a U or spin–orbit coupling, with a core electron lifted to the Fermi level on one atom in a supercell of 72 atoms, and the valence electrons relaxed (ΔSCF). Our own script subtracts the reference crystal's result", "program": "VASP 6.6.1", "known_error": "Our only tests on magnets were ten lines of Fe, Co, Ni, NiO, Co₃Sn₂S₂, CuBi₂O₄ and VN (to which r²SCAN gives moments), of which divalent Cu's lay 1.5 eV below the measured one, and the others from 0.7 below to 0.4 above, while in ionic oxides without moments most lines were about 1 eV too high."}, "notes": ["The spins were started in the crystal's antiferromagnetic order, but without its U. The reference, IrO₂, is calculated with no moments allowed, so any shift includes what the moments themselves do.", "A positive shift is a higher binding energy than the reference's. The initial-state part is from the level's depth in the ground state, and the screening part is positive where the hole is screened less well than in the reference. Satellites, vibrations and surfaces are left out.", "The level's depth is from the crystal's own cell, and the screening part from two runs of the supercell with the same settings, with the hole and without. There the hole's atom is a species of its own, and the others may have softer PAW files.", "The reference was calculated at its measured structure.", "The remaining notes are on the crystal's structure and ground state.", "r²SCAN+U can choose the wrong magnetic order, or give one to a crystal that really has none.", "A U can give moments to a compound with one d electron that really has none, as it does the metal SrVO₃, and VO₂, whose ions really pair."], "caution": "Some of these results are doubtful; see the notes after them.", "structure": {"cell": {"a": 5.009, "c": 2.893}, "sites": [["Ti", "1a", 0, 0, 0], ["Ti", "2d", "1/3", "2/3", 0.5], ["O", "3f", 0.3917, 0, 0]], "relaxed_in": "r²SCAN+U (U = 1.4 eV on Ti)", "starting_structure": "a calculated one from the Materials Project"}, "values": {"binding_energy_shift_eV": null, "counted_from": "the Fermi level", "reference_counted_from": "the Fermi level"}, "ground_state": {"method": "r²SCAN+U", "program": "our DFT code", "energy_above_hull_meV_per_atom": 13, "magnetic_order": "antiferromagnetic"}, "notes_on_the_results": {"notes": ["Without any hole, VASP's electrons ended with other moments, and so not in the crystal's own state. These numbers are that other state's, and aren't counted as this crystal's values.", "These are the figures that aren't counted. O: 532.02 eV, which is 2.02 higher than in IrO₂: +1.32 from the level's depth in the ground state, and +0.70 from the screening of the hole.", "The remaining notes are on the crystal's structure and ground state.", "The lowest calculated mixture of competing phases rests on the fitted energy of Ti, with which that metal's compounds are usually off by 0.1 eV for each of its atoms, and seldom by over 0.3. Alloys and other metal-rich compounds of Ti are left out in r²SCAN+U, and one of them might lower the mixture.", "The crystal comes out as a metal with its U, which suits insulators: a U favours moments, and an order of charges or orbitals that would open a gap can be missed."]}, "run_times": {"this_property": ["VASP, r²SCAN ground state with its core levels, 2 runs: 61 s (6 atoms, 1,408 k-points) and 4.5 min (12 atoms, 900 k-points, spin-polarised) on 16 vCPUs (AMD EPYC).", "VASP, r²SCAN ΔSCF core-level binding energy from a ground state and a core-hole run, 2 runs: 15 min (48 atoms, 75 k-points) and 38 min (72 atoms, 48 k-points, spin-polarised) on 16 vCPUs (Intel Xeon).", "Together these used 15 vCPU-hours.", "Its runs, timed or not, include those on its reference."]}}